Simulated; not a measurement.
{"formula": "CuTa2O6", "space_group": "P4_2/mnm", "property": "shifts of the vibrations at Γ with pressure", "method": {"name": "harmonic modes at Γ, from force constants by displacements in r²SCAN, in cells with 2% less and more volume, with the shape and atoms relaxed, in the same magnetic order", "program": "The DFT code, with our own scripts for the modes and their slopes", "known_error": "We haven't tested a magnet's slopes against measurement, but in 14 insulators without moments, half of 62 measured slopes, all under 10 cm⁻¹ per GPa, were met within 0.4."}, "notes": ["A Grüneisen parameter is −d ln ν/d ln V, and a slope is that times the frequency over the bulk modulus, both at zero pressure and 0 K.", "A line whose frequency is imaginary or zero is given no shift.", "Under 50 cm⁻¹ neither a Grüneisen parameter nor a slope counts as a value, since a small error in the forces can change them much.", "In our tests, two codes' Grüneisen parameters differed by up to 0.15 for lines above 170 cm⁻¹, and mostly by up to 0.4 for those from 90 to 150, and none under 90 was compared. For a line near 90 cm⁻¹ that pressure softens fast, they were −5.9 and −4.4.", "Polar modes are taken at their transverse frequencies.", "The magnetic order lowers the symmetry, and so splits some lines. Their means are given.", "A negative frequency is an imaginary one.", "The values leave out spin–orbit coupling.", "The remaining notes are on the crystal's structure and ground state.", "A real form can lie above another if it is made at high pressure or temperature. DFT can also misrank two forms, as r²SCAN puts rutile above anatase, and hcp Co above bcc.", "r²SCAN can choose the wrong magnetic order, or give one to a crystal that really has none."], "caution": "Some of these results are doubtful; see the notes after them.", "values": {"highest_mode_slope_cm-1_per_GPa": null, "highest_mode_gruneisen_parameter": null, "least_gruneisen_parameter_of_modes_from_50_cm-1": null, "modes": [{"frequency_cm-1": -236, "symmetry": "Eg", "allowed_in": "Raman", "gruneisen_parameter": null, "slope_cm-1_per_GPa": null, "kinetic_energy_and_motion": "O 99%; stretches Cu–O"}, {"frequency_cm-1": 34, "symmetry": "Eg", "allowed_in": "Raman", "gruneisen_parameter": null, "slope_cm-1_per_GPa": null, "kinetic_energy_and_motion": "Ta 99%"}, {"frequency_cm-1": 105, "symmetry": "Eu", "allowed_in": "infrared", "gruneisen_parameter": null, "slope_cm-1_per_GPa": null, "kinetic_energy_and_motion": "Cu 74%, Ta 23%"}, {"frequency_cm-1": 124, "symmetry": "B1u", "allowed_in": "neither Raman nor infrared", "gruneisen_parameter": null, "slope_cm-1_per_GPa": null, "kinetic_energy_and_motion": "Ta 75%, Cu 21%"}, {"frequency_cm-1": 126, "symmetry": "B1g", "allowed_in": "Raman", "gruneisen_parameter": null, "slope_cm-1_per_GPa": null, "kinetic_energy_and_motion": "O 100%"}, {"frequency_cm-1": 165, "symmetry": "Eu", "allowed_in": "infrared", "gruneisen_parameter": null, "slope_cm-1_per_GPa": null, "kinetic_energy_and_motion": "Cu 70%, O 20%"}, {"frequency_cm-1": 182, "symmetry": "A1u", "allowed_in": "neither Raman nor infrared", "gruneisen_parameter": null, "slope_cm-1_per_GPa": null, "kinetic_energy_and_motion": "O 100%"}, {"frequency_cm-1": 197, "symmetry": "Eu", "allowed_in": "infrared", "gruneisen_parameter": null, "slope_cm-1_per_GPa": null, "kinetic_energy_and_motion": "O 58%, Ta 23%, Cu 19%"}, {"frequency_cm-1": 200, "symmetry": "B2g", "allowed_in": "Raman", "gruneisen_parameter": null, "slope_cm-1_per_GPa": null, "kinetic_energy_and_motion": "Ta 86%"}, {"frequency_cm-1": 201, "symmetry": "Eg", "allowed_in": "Raman", "gruneisen_parameter": null, "slope_cm-1_per_GPa": null, "kinetic_energy_and_motion": "Ta 100%"}, {"frequency_cm-1": 221, "symmetry": "A2u", "allowed_in": "infrared", "gruneisen_parameter": null, "slope_cm-1_per_GPa": null, "kinetic_energy_and_motion": "Cu 81%, Ta 18%"}, {"frequency_cm-1": 221, "symmetry": "B1u", "allowed_in": "neither Raman nor infrared", "gruneisen_parameter": null, "slope_cm-1_per_GPa": null, "kinetic_energy_and_motion": "Cu 76%, Ta 19%"}, {"frequency_cm-1": 227, "symmetry": "A1g", "allowed_in": "Raman", "gruneisen_parameter": null, "slope_cm-1_per_GPa": null, "kinetic_energy_and_motion": "Ta 98%"}, {"frequency_cm-1": 229, "symmetry": "Eu", "allowed_in": "infrared", "gruneisen_parameter": null, "slope_cm-1_per_GPa": null, "kinetic_energy_and_motion": "Ta 58%, Cu 22%, O 20%"}, {"frequency_cm-1": 252, "symmetry": "A2g", "allowed_in": "neither Raman nor infrared", "gruneisen_parameter": null, "slope_cm-1_per_GPa": null, "kinetic_energy_and_motion": "O 100%"}, {"frequency_cm-1": 268, "symmetry": "A2u", "allowed_in": "infrared", "gruneisen_parameter": null, "slope_cm-1_per_GPa": null, "kinetic_energy_and_motion": "O 81%; stretches Ta–O and Cu–O"}, {"frequency_cm-1": 294, "symmetry": "Eg", "allowed_in": "Raman", "gruneisen_parameter": null, "slope_cm-1_per_GPa": null, "kinetic_energy_and_motion": "O 100%"}, {"frequency_cm-1": 311, "symmetry": "Eu", "allowed_in": "infrared", "gruneisen_parameter": null, "slope_cm-1_per_GPa": null, "kinetic_energy_and_motion": "O 98%"}, {"frequency_cm-1": 331, "symmetry": "B1g", "allowed_in": "Raman", "gruneisen_parameter": null, "slope_cm-1_per_GPa": null, "kinetic_energy_and_motion": "O 100%"}, {"frequency_cm-1": 407, "symmetry": "B2u", "allowed_in": "neither Raman nor infrared", "gruneisen_parameter": null, "slope_cm-1_per_GPa": null, "kinetic_energy_and_motion": "O 100%"}, {"frequency_cm-1": 409, "symmetry": "B1u", "allowed_in": "neither Raman nor infrared", "gruneisen_parameter": null, "slope_cm-1_per_GPa": null, "kinetic_energy_and_motion": "O 97%; stretches Cu–O and Ta–O"}, {"frequency_cm-1": 419, "symmetry": "Eu", "allowed_in": "infrared", "gruneisen_parameter": null, "slope_cm-1_per_GPa": null, "kinetic_energy_and_motion": "O 90%; stretches Cu–O"}, {"frequency_cm-1": 433, "symmetry": "A2g", "allowed_in": "neither Raman nor infrared", "gruneisen_parameter": null, "slope_cm-1_per_GPa": null, "kinetic_energy_and_motion": "O 100%"}, {"frequency_cm-1": 439, "symmetry": "Eg", "allowed_in": "Raman", "gruneisen_parameter": null, "slope_cm-1_per_GPa": null, "kinetic_energy_and_motion": "O 100%; stretches Ta–O"}, {"frequency_cm-1": 450, "symmetry": "Eu", "allowed_in": "infrared", "gruneisen_parameter": null, "slope_cm-1_per_GPa": null, "kinetic_energy_and_motion": "O 94%; stretches Ta–O and Cu–O"}, {"frequency_cm-1": 460, "symmetry": "A1g", "allowed_in": "Raman", "gruneisen_parameter": null, "slope_cm-1_per_GPa": null, "kinetic_energy_and_motion": "O 98%; stretches Cu–O"}, {"frequency_cm-1": 509, "symmetry": "B2g", "allowed_in": "Raman", "gruneisen_parameter": null, "slope_cm-1_per_GPa": null, "kinetic_energy_and_motion": "O 93%; stretches Cu–O"}, {"frequency_cm-1": 541, "symmetry": "A2u", "allowed_in": "infrared", "gruneisen_parameter": null, "slope_cm-1_per_GPa": null, "kinetic_energy_and_motion": "O 100%; stretches Ta–O"}, {"frequency_cm-1": 562, "symmetry": "Eu", "allowed_in": "infrared", "gruneisen_parameter": null, "slope_cm-1_per_GPa": null, "kinetic_energy_and_motion": "O 100%; stretches Ta–O"}, {"frequency_cm-1": 564, "symmetry": "Eg", "allowed_in": "Raman", "gruneisen_parameter": null, "slope_cm-1_per_GPa": null, "kinetic_energy_and_motion": "O 100%; stretches Ta–O"}, {"frequency_cm-1": 641, "symmetry": "B2g", "allowed_in": "Raman", "gruneisen_parameter": null, "slope_cm-1_per_GPa": null, "kinetic_energy_and_motion": "O 94%; stretches Ta–O and Cu–O"}, {"frequency_cm-1": 642, "symmetry": "A1g", "allowed_in": "Raman", "gruneisen_parameter": null, "slope_cm-1_per_GPa": null, "kinetic_energy_and_motion": "O 100%; stretches Ta–O and Cu–O"}, {"frequency_cm-1": 651, "symmetry": "B1u", "allowed_in": "neither Raman nor infrared", "gruneisen_parameter": null, "slope_cm-1_per_GPa": null, "kinetic_energy_and_motion": "O 97%; stretches Ta–O"}, {"frequency_cm-1": 660, "symmetry": "B1u", "allowed_in": "neither Raman nor infrared", "gruneisen_parameter": null, "slope_cm-1_per_GPa": null, "kinetic_energy_and_motion": "O 98%; stretches Ta–O"}, {"frequency_cm-1": 666, "symmetry": "A1g", "allowed_in": "Raman", "gruneisen_parameter": null, "slope_cm-1_per_GPa": null, "kinetic_energy_and_motion": "O 100%; stretches Ta–O"}, {"frequency_cm-1": 884, "symmetry": "A2u", "allowed_in": "infrared", "gruneisen_parameter": null, "slope_cm-1_per_GPa": null, "kinetic_energy_and_motion": "O 100%; stretches Ta–O"}, {"frequency_cm-1": 911, "symmetry": "B2g", "allowed_in": "Raman", "gruneisen_parameter": null, "slope_cm-1_per_GPa": null, "kinetic_energy_and_motion": "O 98%; stretches Ta–O"}], "bulk_modulus_GPa": 204, "percent_change_of_axes_for_1_percent_of_volume": {"a": 0.39, "c": 0.22}}, "structure": {"cell": {"a": 4.696, "c": 9.267}, "sites": [["Cu", "2a", 0, 0, 0], ["Ta", "4e", 0, 0, 0.3316], ["O", "4f", 0.3054, 0.3054, 0], ["O", "8j", 0.2952, 0.2952, 0.3212]], "relaxed_in": "r²SCAN", "starting_structure": "a calculated one from the Materials Project"}, "ground_state": {"method": "r²SCAN", "program": "dft", "energy_above_hull_meV_per_atom": 43, "magnetic_order": "antiferromagnetic"}, "notes_on_the_results": {"notes": ["An imaginary frequency means that in r²SCAN the crystal would distort along that vibration. Moving the atoms along the vibration at 236i cm⁻¹ would lower the space group to P2_1/c or C2/m, or further, depending on how its components are combined.", "No shift counts as a value, since the structure is unstable as calculated.", "Its harmonic spectrum, by frozen waves, has a mode of 256i cm⁻¹ at A, so the crystal may distort at 0 K, and all of this is for the undistorted structure.", "The remaining notes are on the crystal's structure and ground state.", "Another structure of this formula, one from OQMD in space group Pmmm, lies 41 meV per atom below the crystal.", "Without a U, the gap in r²SCAN of a compound with moments on an open d shell can be several times too narrow."]}, "run_times": {"this_property": ["r²SCAN relaxation in a fixed cell, 6 runs (36 atoms, 90 k-points, spin-polarised): from 48 s (2 steps) to 2.5 min (5 steps) on 16 vCPUs (AMD EPYC), summing to 8.8 min.", "r²SCAN finite-difference Γ-point phonons with their ground state, 3 runs (36 atoms, 90 k-points, spin-polarised): 91 to 98 min each on 16 vCPUs (AMD EPYC), summing to 4.7 h.", "Together these used 78 vCPU-hours."]}}